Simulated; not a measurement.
{"formula": "WMo2O6", "space_group": "P4_2/mnm", "property": "relaxed structure and formation energy", "method": {"name": "r²SCAN+U (U = 3 eV on W and 2.7 eV on Mo)", "program": "dft", "known_error": "On oxides and halides with a U in our tests, it missed measured formation enthalpies by 0.03 eV per atom and volumes by 1% on average. Its competing phases and elements may have used any of our builds. Put on one zero, their energies agreed within 0.13 meV per atom in nine of ten, but about one magnetic run in fifty ended in another state."}, "notes": ["DFT took every step of the relaxation. No distortion of lower symmetry was looked for, except any that an order of spins or orbitals brings, so the crystal may be unstable against one.", "The values with spin–orbit coupling rest on a further run, with no atom moved and the spins started along c. All the others leave it out.", "The hull is built from a list of measured and predicted phases of these elements, in the same method. Most of those were relaxed by a learned potential and then loosely by DFT, which in a few left the potential's cell as it was.", "The energies of the metals with a U, and of O₂, F₂ and Cl₂, each have a shift that is fitted to measured formation enthalpies.", "A label such as O1 counts that element's sites, in the structure's order.", "The formation energy is relative to W's fitted energy, Mo's fitted energy and O₂'s fitted energy.", "The formation energy isn't corrected for spin–orbit coupling.", "The gap in r²SCAN+U may be too narrow, but a U on Mo or W can also open a gap in a crystal that is really a metal.", "r²SCAN+U can choose the wrong magnetic order, or give one to a crystal that really has none."], "caution": "Some of these results are doubtful; see the notes after them.", "structure": {"cell": {"a": 4.776, "c": 9.368}, "sites": [["W", "2a", 0, 0, 0], ["Mo", "4e", 0, 0, 0.3359], ["O", "4f", 0.2873, 0.2873, 0], ["O", "8j", 0.3106, 0.3106, 0.3477]], "relaxed_in": "r²SCAN+U (U = 3 eV on W and 2.7 eV on Mo)", "before_relaxation": {"source": "a calculated one from the Alexandria database", "space_group": "P4_2/mnm", "cell": {"a": 4.836, "c": 9.656}, "sites": [["W", "2a", 0, 0, 0], ["Mo", "4e", 0, 0, 0.3338], ["O", "4f", 0.2902, 0.2902, 0], ["O", "8j", 0.3117, 0.3117, 0.3477]]}}, "values": {"formation_energy_eV_per_atom": -2.104, "energy_above_hull_meV_per_atom": 0, "band_gap_eV": 1.51, "gap_is_direct": false, "least_direct_gap_eV": 1.74, "density_g_per_cm3": 7.33, "volume_Å3_per_atom": 11.87, "magnetic_order": "antiferromagnetic", "kind_of_order_is_decided_in_this_method": true, "net_moment_μB_per_formula_unit": 0.0, "band_gap_with_spin_orbit_eV": 1.48, "dimensions_of_bonding": 3, "is_polar": false, "nearest_neighbours_Å": {"W–O": 1.92, "Mo–O": 2.1}, "neighbours": {"W": "6 O (4 at 1.92 and 2 at 1.94 Å) [WO₆ octahedron, angles 84 to 96°]", "Mo": "6 O (4 at 2.10 and 2 at 2.14 Å) [MoO₆ octahedron, angles 73 to 100°]", "O1": "1 W at 1.94 Å and 2 Mo at 2.10 Å", "O2": "1 W at 1.92 Å and 2 Mo at 2.10 and 2.14 Å"}, "shortest_distances_of_other_pairs_Å": {"Mo–Mo": 3.07, "W–Mo": 3.15}, "lowest_mixture_of_other_formulas": [{"formula": "WMoO4", "space_group": "Cmmm", "share_of_atoms": 0.667, "formation_energy_eV_per_atom": -2.111, "structure_is_by_analogy": true}, {"formula": "MoO2", "space_group": "P4_2/mnm", "share_of_atoms": 0.333, "formation_energy_eV_per_atom": -2.052, "structure_is_from": "the Materials Project"}], "energy_above_that_mixture_meV_per_atom": -13}, "notes_on_the_results": {"notes": ["Through its 6 O, W shares edges with 2 Mo, and corners with 8 Mo. Through its 6 O, Mo shares edges with 1 W and 1 Mo, and corners with 4 W and 4 Mo (Mo–O–Mo 124°).", "Another structure of this formula, one built by analogy with a form of Cr₂WO₆, in space group P4_2nm, lies 21 meV per atom above the crystal.", "Occupations of the d shells' natural orbitals, out of 1 for each spin, with U = 2.7 eV on Mo and 3 eV on W: W, 0.39 × 2, 0.38, 0.35, 0.27 in both spins; Mo, majority 0.97 × 2, 0.96, 0.29, 0.28 and minority 0.26, 0.25, 0.11 × 2, 0.10.", "The band gap is indirect, from a point near k = (0.27, 0.27, 0) to Γ. The least direct gap lies at a point near k = (0.25, 0.25, 0). Here k is in the reciprocal axes of the conventional cell.", "A U works against bonds between atoms of Mo or W, and favours moments in their place. In our tests the U stretched the Mo–Mo pairs of four halides 0.6 to 0.7 Å beyond their measured lengths, which r²SCAN alone missed by 0.2 to 0.3. It stretched two other crystals' by 0.2, and left several as they were. In this crystal, atoms of Mo or W have moments, and their polyhedra share edges or faces. Not all such neighbours really bond. But if these do, their moments, their couplings and the gap may be false, and a form with shorter bonds may be more stable. An oxide may also seem much more stable than it is: of 36 with such moments, the U lowered the energy above the hull in 28, and by over 100 meV per atom in 11."]}, "run_times": {"relaxation_and_ground_state": ["The learned potential PET-MAD, first guess at the structure, which DFT may not use (18 atoms): 24 s on 4 vCPUs (Intel Xeon).", "r²SCAN+U single point, 36 runs (18 atoms): from 6 s (100 k-points, light settings) to 87 s (75 k-points, spin-polarised) on 4 vCPUs, summing to 15 min.", "r²SCAN+U single point, 25 runs (spin-polarised): from 10 s (36 atoms, 54 k-points, light settings) to 38 s (36 atoms, 64 k-points, light settings) on 16 vCPUs, summing to 8.0 min.", "r²SCAN+U search for the lowest filling of the orbitals, 3 runs (18 atoms, 18 k-points, spin-polarised, light settings): 17 s to 9.8 min each on 4 vCPUs, summing to 12 min.", "r²SCAN+U relaxation, 9 runs (spin-polarised): from 6 s (18 atoms, 100 k-points, 2 steps) to 2.4 min (36 atoms, 54 k-points, 11 steps) on 16 vCPUs (AMD EPYC), summing to 8.7 min.", "r²SCAN+U relaxation, 3 runs (18 atoms, spin-polarised): from 39 s (100 k-points, 2 steps) to 83 s (100 k-points, 9 steps) on 4 vCPUs, summing to 2.8 min.", "r²SCAN+U single point with band energies, 3 runs (18 atoms, 192 k-points, spin-polarised): from 15 s (bands at 14 k-points) to 23 s (bands at 34 k-points) on 16 vCPUs (AMD EPYC), summing to 59 s.", "r²SCAN+U single point with band energies (18 atoms, 36 k-points, bands at 13 k-points, spin-polarised): 25 s on 4 vCPUs (AMD EPYC).", "r²SCAN+U+SOC single point with band energies (18 atoms, 36 k-points, bands at 13 k-points): 38 s on 16 vCPUs (AMD EPYC).", "Together these used 6.9 vCPU-hours."]}}